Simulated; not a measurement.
{"formula": "Zr3TiAl8", "space_group": "R3m", "property": "plasma frequency and Fermi velocity", "method": {"name": "r²SCAN", "program": "The DFT code and BoltzTraP2 26.3.1", "known_error": "In our tests on 28 metals, its plasma frequencies missed the measured ones by 13% in the median and were mostly too high, most of all in the magnets Fe and FeSn, at 1.7 and 2.6 times the measured."}, "notes": ["BoltzTraP2 interpolated the bands from 1943 irreducible k-points. The sums over the Fermi surface are at 300 K, without spin–orbit coupling. The plasma frequency is Drude's, unscreened. All electrons are taken to have one mean free path λ, which isn't calculated. Correlations that make electrons heavier are left out."], "values": {"plasma_frequency_eV": 1.64, "rms_fermi_velocity_1e5_m_per_s": 3.2, "resistivity_times_mean_free_path_1e-16_ohm_m2": 65.8, "lowest_plasma_frequency_eV": 1.64, "highest_plasma_frequency_eV": 1.65, "resistivity_times_mean_free_path_along_best_axis_1e-16_ohm_m2": 65.8, "resistivity_times_mean_free_path_along_worst_axis_1e-16_ohm_m2": 65.9}, "structure": {"cell": {"a": 5.263, "c": 25.773}, "sites": [["Zr", "3a", 0, 0, 0], ["Zr", "3a", 0, 0, 0.1262], ["Zr", "3a", 0, 0, 0.5021], ["Ti", "3a", 0, 0, 0.6257], ["Al", "3a", 0, 0, 0.3132], ["Al", "3a", 0, 0, 0.8136], ["Al", "9b", 0.1665, 0.8335, 0.8974], ["Al", "9b", 0.167, 0.833, 0.3961]], "relaxed_in": "r²SCAN", "starting_structure": "a calculated one from the Alexandria database"}, "ground_state": {"method": "r²SCAN", "program": "dft", "energy_above_hull_meV_per_atom": 28, "magnetic_order": "none"}, "notes_on_the_results": {"notes": ["The plasma frequency is 1.64 eV in the ab plane and 1.65 along c, with a root mean square of 1.64. On their own k-mesh, these sums have 0.17 states per eV and atom at the Fermi level.", "The resistivity times λ is 65.9 × 10⁻¹⁶ Ω m² in the ab plane and 65.8 along c, with a harmonic mean of 65.8."]}, "run_times": {"this_property": ["r²SCAN single point with band energies (12 atoms, 256 k-points, bands at 48 k-points): 22 s on 4 vCPUs (AMD EPYC).", "r²SCAN single point with band energies, 8 runs (12 atoms, 256 k-points): from 13 s (bands at 132 k-points) to 58 s (bands at 1,943 k-points) on 16 vCPUs, summing to 2.9 min.", "BoltzTraP2, band interpolation and Boltzmann transport, 5 runs (12 atoms, 6 bands): from 3 s (48 irreducible k-points) to 24 s (1,943 irreducible k-points) on 4 vCPUs (AMD EPYC), summing to 38 s.", "Together these used 50 vCPU-minutes."]}}